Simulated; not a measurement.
{"formula": "FrHCl2", "space_group": "Immm", "property": "spin–orbit splittings at the band edges", "method": {"name": "r²SCAN with spin–orbit coupling", "program": "dft", "known_error": "In our tests on 11 semiconductors with no atom heavier than tellurium, r²SCAN's split-off energies were typically 5% under the measured ones (in Carrier and Wei, arXiv:cond-mat/0403409), while its gaps are usually too narrow, and its spin splittings have had only one test against measurement (Sakano et al., arXiv:1205.3005)."}, "notes": ["The bands, and so the gap, were made self-consistent with spin–orbit coupling, with no atom moved.", "The crystal has an inversion, which with time reversal keeps every level twofold, so no band's spins are split.", "Coordinates of k are in the reciprocal axes of the conventional cell.", "The remaining notes are on the crystal's structure and ground state.", "Nearly all the compounds of Fr from which the hull is built are copies of like elements' compounds, so a missing competing phase is likelier than usual.", "The gap of a halide in r²SCAN+rVV10 is typically 25 to 35% too narrow, by our tests."], "structure": {"cell": {"a": 6.035, "b": 6.609, "c": 6.938}, "sites": [["Fr", "2a", 0, 0, 0], ["H", "2d", 0.5, 0, 0.5], ["Cl", "4j", 0.5, 0, 0.2761]], "relaxed_in": "r²SCAN+rVV10", "starting_structure": "a guess, made by putting other elements into another crystal's structure, with its cell estimated from like compounds, by learned potentials and a fit to DFT's volumes"}, "values": {"r²SCAN_gap_without_the_coupling_eV": 5.81, "r²SCAN_gap_with_the_coupling_eV": 5.79, "valence_top_at": "near k = (0.33, 0, 0)", "conduction_bottom_at": "Γ", "valence_spin_splitting_meV": 0, "valence_spin_splitting_coefficient_α_eV_Å": 0, "conduction_spin_splitting_meV": 0, "conduction_spin_splitting_coefficient_α_eV_Å": 0}, "ground_state": {"method": "r²SCAN+rVV10", "program": "dft", "energy_above_hull_meV_per_atom": 21, "magnetic_order": "none"}, "notes_on_the_results": {"notes": ["Without the coupling, neither edge is a threefold level that lies clear of the other bands, so no split-off energy is given."]}, "run_times": {"this_property": ["r²SCAN single point, 2 runs (4 atoms): 3 s (4×4×4 k-mesh) and 10 s (288 k-points) on 4 vCPUs (Intel Xeon).", "r²SCAN single point with band energies, 2 runs (4 atoms, 4×4×4 k-mesh): 5 s (bands at 24 k-points) and 9 s (bands at 95 k-points) on 4 vCPUs (Intel Xeon).", "r²SCAN+SOC single point with band energies (4 atoms, 4×4×4 k-mesh, with a search for the band edges over many further k-points): 39 s on 16 vCPUs (Intel Xeon).", "Together these used 12 vCPU-minutes."]}}